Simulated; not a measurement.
{"formula": "MgFeGaO4", "space_group": "Imma", "property": "lattice thermal conductivity", "of": {"temperature_K": 600}, "method": {"name": "the phonons' Boltzmann equation with three-phonon, four-phonon and isotope scattering but none by spins, and wave-like tunnelling between branches, on forces from r²SCAN+U", "program": "The DFT code, phono3py 4.13 and FourPhonon 1.3, with our own scripts for the force constants", "known_error": "In our test of r²SCAN near 300 K on 44 crystals that are bonded in three dimensions, it lay typically 13% above single crystals' measured values and 50% above polycrystals', and one in ten was off by a factor of 2. None of those was a metal or a magnet, or held hydrogen."}, "notes": ["The crystal is taken as perfectly ordered, and any mixing of its elements on one kind of site, as in a solid solution, would usually lower the conductivity, and greatly if their masses differ widely.", "The conductivity is a mean over directions, for the perfect lattice as it is at 0 K, whether or not that survives to this temperature.", "The force constants were fitted to the forces in 50 randomly displaced supercells, with Born charges found by perturbation theory with PBEsol+U, on the crystal as relaxed in that, with a U of 3.5 eV on Fe.", "The forces are those of the antiferromagnetic state that was calculated, at 0 K. Heat that the spins carry is left out, and so is their scattering of phonons. That scattering would lower the lattice's part, above all where the spins are disordered. In our test at 300 K, MnF₂, MnO and MnTe, and NiO and Fe₂O₃ with a U, came out at 0.7 to 1.4 times their measured conductivities, but Cr₂O₃ at 3.4 times.", "The strongest bonds set the cubic forces' share, which says little of a loosely held atom.", "The carriers' medians are weighted by the heat that each mode carries, and that of the free path needn't be the product of the other two. These medians follow whichever modes still carry the heat, so more scattering can raise them.", "Branches are counted from the lowest at each wavevector.", "The phonons' mesh has 490 wavevectors, and a listed mode's share of the heat is that of all its equivalent wavevectors together. The modes nearest Γ also stand for the longer waves that the mesh misses, so their shares, and those of the lowest frequencies, depend on the mesh.", "Tunnelling between branches is in the conductivity, and is left out of the shares of the heat and of the medians.", "An element's sites are numbered in the order in which the structure lists them.", "The heat capacity and the diffusivity too are the vibrations' alone.", "Wavevectors q are in the reciprocal axes of the conventional cell.", "The remaining notes are on the crystal's structure and ground state.", "In our tests on oxides, the gap in r²SCAN with a U missed measured ones by 0.5 eV on average, and was about as often too wide as too narrow.", "r²SCAN+U can choose the wrong magnetic order, or give one to a crystal that really has none."], "values": {"conductivity_W_per_m_K": 9.3, "conductivity_by_axis_W_per_m_K": {"a": 9.3, "b": 9.2, "c": 9.6}, "isotopically_pure_conductivity_W_per_m_K": 9.4, "conductivity_in_100_nm_grains_W_per_m_K": 5.7, "frequency_below_which_heat_is_carried_in_100_nm_grains_cm-1": {"50%": 92, "90%": 256}, "percent_of_heat_by_the_lowest_three_branches_in_100_nm_grains": 80, "lattice_thermal_diffusivity_mm2_per_s": 2.6, "isochoric_heat_capacity_MJ_per_m3_K": 3.61, "heat_carriers": {"median_free_path_nm": 58, "median_speed_km_per_s": 4.3, "median_lifetime_ps": 11, "percent_of_heat_capacity_that_carries_half_the_heat": 0.39}, "frequency_below_which_heat_is_carried_cm-1": {"50%": 74, "90%": 156}, "percent_of_heat_by_frequency_cm-1": {"0 to 50": 23, "50 to 100": 47, "100 to 150": 18, "150 to 200": 3, "200 to 250": 2, "250 to 300": 1, "over 300": 5}, "percent_of_heat_by_branch": {"1": 25, "2": 41, "3": 22, "4": 1, "5": 1, "6": 2, "7 to 42": 8}, "modes_that_carry_the_most_heat": [{"branch": 2, "at": "q = (1/7, 0, 0)", "equivalent_wavevectors": 2, "frequency_cm-1": 38, "speed_km_per_s": 4.7, "lifetime_ps": 76, "percent_of_heat": 4.0}, {"branch": 2, "at": "q = (1/7, 1/7, 1/5)", "equivalent_wavevectors": 8, "frequency_cm-1": 65, "speed_km_per_s": 4.5, "lifetime_ps": 25, "percent_of_heat": 3.9}, {"branch": 2, "at": "q = (0, 1/7, 0)", "equivalent_wavevectors": 2, "frequency_cm-1": 38, "speed_km_per_s": 4.7, "lifetime_ps": 68, "percent_of_heat": 3.7}, {"branch": 1, "at": "q = (0, 0, 1/5)", "equivalent_wavevectors": 2, "frequency_cm-1": 37, "speed_km_per_s": 4.6, "lifetime_ps": 70, "percent_of_heat": 3.6}, {"branch": 3, "at": "q = (1/7, 0, 0)", "equivalent_wavevectors": 2, "frequency_cm-1": 63, "speed_km_per_s": 7.6, "lifetime_ps": 25, "percent_of_heat": 3.5}, {"branch": 2, "at": "q = (0, 0, 1/5)", "equivalent_wavevectors": 2, "frequency_cm-1": 38, "speed_km_per_s": 4.7, "lifetime_ps": 66, "percent_of_heat": 3.5}, {"branch": 3, "at": "q = (0, 1/7, 0)", "equivalent_wavevectors": 2, "frequency_cm-1": 64, "speed_km_per_s": 7.8, "lifetime_ps": 22, "percent_of_heat": 3.3}, {"branch": 2, "at": "q = (1/7, 1/7, 0)", "equivalent_wavevectors": 4, "frequency_cm-1": 53, "speed_km_per_s": 4.4, "lifetime_ps": 33, "percent_of_heat": 2.7}], "heat_capacity_weighted_anharmonic_linewidth_percent_of_frequency": 3.7, "cubic_forces_at_classical_thermal_displacements_percent_of_harmonic": 21, "four_phonon_percent_of_heat_carrying_phonons_scattering": 8, "tunnelling_percent_of_conductivity": 8}, "structure": {"cell": {"a": 5.948, "b": 5.929, "c": 8.426}, "sites": [["Mg", "4e", 0, 0.25, 0.6259], ["Fe", "4c", 0.25, 0.25, 0.25], ["Ga", "4a", 0, 0, 0], ["O", "8h", 0, 0.0182, 0.2367], ["O", "8i", 0.226, 0.25, 0.0084]], "relaxed_in": "r²SCAN+U (U = 2.5 eV on Fe)", "starting_structure": "a calculated one, made by putting other elements into a structure from the Materials Project or the Crystallography Open Database and relaxing it with the learned potential PET-OMat"}, "ground_state": {"method": "r²SCAN+U", "program": "dft", "energy_above_hull_meV_per_atom": 38, "magnetic_order": "antiferromagnetic"}, "notes_on_the_results": {"notes": ["The conductivity would be 8% higher without four-phonon scattering, and unchanged in the relaxation-time approximation.", "Our own correction for the longest sound waves, which phono3py's mesh samples poorly, gives 18% of the conductivity.", "The grains' walls are taken to scatter every phonon. The conductivity in grains includes 0.76 W/(m K) of tunnelling, which was calculated again with the walls' scattering added to the modes' widths.", "Tunnelling isn't calculated again for the mean values without four-phonon scattering and with one isotope of each element, but is held at 0.75 W/(m K).", "By the fitted force constants, the lowest optical mode at Γ is 133 cm⁻¹, with 70% of its kinetic energy on Fe and 24% on Ga; and the lowest mode of the waves that double the cell, at q = (0, 1/2, 1/2), is 97 cm⁻¹, moving the atoms mostly along a, with 44% of its kinetic energy on Fe, 26% on Ga and 25% on O (15% on O1). A mode can be low because its atoms are heavy, so these shares needn't show which atom is held most loosely.", "A separate calculation of its harmonic spectrum, by frozen waves, found no imaginary mode at its own wavevectors."]}, "run_times": {"this_property": ["Drawing of randomly displaced supercells: 3 s on 4 vCPUs (AMD EPYC).", "r²SCAN+U single point, 54 runs (spin-polarised): from 14 s (84 atoms, 4 k-points) to 69 s (140 atoms, 6 k-points) on 16 vCPUs (AMD EPYC), summing to 27 min.", "PBEsol+U single point (28 atoms, 36 k-points, spin-polarised): 16 s on 4 vCPUs (AMD EPYC).", "PBEsol+U single point (28 atoms, 150 k-points, spin-polarised): 10 s on 16 vCPUs (AMD EPYC).", "PBEsol+U relaxation (28 atoms, 36 k-points, spin-polarised, 5 steps): 9 s on 16 vCPUs (AMD EPYC).", "PBEsol+U single point with band energies, 2 runs (28 atoms, 150 k-points, spin-polarised): 11 s (bands at 8 k-points) and 29 s (bands at 73 k-points) on 16 vCPUs (AMD EPYC).", "PBEsol+U DFPT permittivity and Born charges with their ground state (28 atoms, 72 k-points, further k-points of its own for the field's response, spin-polarised): 73 s on 16 vCPUs (AMD EPYC).", "phono3py and FourPhonon, phonon Boltzmann transport with three-phonon scattering and randomly sampled four-phonon processes, after a fit of force constants to given forces (14 atoms, 490 three-phonon q-points): 4.0 min on 16 vCPUs (AMD EPYC).", "Together these used 8.9 vCPU-hours."]}}